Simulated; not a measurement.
{"pair": "As–Ba", "atomic_numbers": [33, 56], "series": ["Short-range repulsion between As and another atom", "Short-range repulsion between Ba and another atom"], "about": "The energy of two neutral atoms as they're pushed together, over that of the separate atoms in the same method. It sets how an ion scatters and slows in plasma etching, sputtering and implantation. Each value is that of the lowest electronic state found with the nuclei at rest. A real collision can be too fast to stay in that state, and can eject electrons, and in a solid the neighbours change the last few eV.", "method": "All-electron calculations in PySCF, spin-unrestricted, with scalar relativity (spin-free X2C), Gaussian nuclei, density fitting and no spin–orbit coupling. The basis is Dyall's uncontracted all-electron triple-zeta one, to which we added even-tempered diffuse functions, and d and f functions in its gaps. It has no counterpoise correction. Of the functionals, r²SCAN is the main one, and only ωB97M-V has a term for dispersion.", "search": "At each distance r²SCAN searched the spins and the numbers of filled σ, π, δ and φ orbitals, in the like double-zeta basis, with real orbitals and the symmetry C2v. It moved one electron at a time, tried the neighbouring distances' configurations and orbitals, and tried opposite spins on the two atoms. The other methods ranked up to twelve of its configurations within 2 eV of its lowest, in that basis. Its own lowest few and each of theirs were then run in the triple-zeta basis, where each method gives its lowest. They all start from r²SCAN's orbitals, so they can miss a state that it puts higher or lacks, as where Hartree–Fock would part the two spins further, or slide into another of the same symmetry. No solution's stability was tested, so one may be a saddle point, and too high. For each free atom, up to eight within 2 eV were run in every method. A d-block atom was also run from every high-spin filling of its s and d orbitals, and of their hybrids. Under about 100 eV, Hartree–Fock then made a like search of its own for the pair, and gives the lower of its two results. MP2 and CCSD(T) weren't run on that search's states.", "correlated_methods": "CCSD(T) is unrestricted MP2 in the triple-zeta basis, plus the difference between CCSD(T) and MP2 in the double-zeta one, without its highest empty orbitals. For the pair it's the lowest over the configurations that are lowest in r²SCAN, ωB97M-V or MP2. A run with an amplitude over 0.6 has broken down, and isn't counted, for the pair or for an atom. CCSD(T) also needs the same Hartree–Fock determinant in both bases. So under 100 eV it isn't given where a jump in the difference between their MP2 correlation energies suggests otherwise, as at about 0.2% of points. MP2 and CCSD(T) correlate the outer 35 of the 89 electrons, and are given only at distances where a gap still lies between those and the rest. In MP2 tests of four heavy pairs that freeze shallow shells, that raised the repulsion by up to 4% at 20 to 110 eV, and by up to 16% at a few eV.", "formulas": "ZBL, Kr–C and Molière aren't calculations of this pair. They're the general screened Coulomb formulas that simulators of sputtering and implantation use, with the last two on Firsov's screening length, as in SDTrimSP's manual (Mutzke et al., report IPP 2019-02).", "numerical_checks": "A sample of 89 pairs was searched again, about twice as widely. Atoms with open d shells are the hardest to search, and there is one such atom in 39 of those pairs, and two in 14. Of the sample's 1845 distances, the second search was over 0.05 eV lower at 5 (at worst by 0.08 eV, for Mg–La at 2.2 Å, or 4% of its energy of 2.11 eV), and the first at 4 (at worst by 0.12 eV, for Br–Zr at 2 Å, or 7.1% of its energy of -1.67 eV). At 24 test geometries of 12 pairs, a much finer grid, exact integrals on the same density, and dropping fewer nearly dependent functions each moved r²SCAN's repulsion by at most 0.004 eV, and at most 0.7%.", "lab_check": "This sort of pair hasn't been checked against measurements, which we have only for pairs of noble gases. Pairs of noble gases missed our check against 26 curves of 14 pairs, which were fitted to the scattering of fast beams between 1954 and 1974, and mostly come from one review (Leonas, Sov. Phys. Usp. 15, 266 (1973)). At the middles of those curves, from 0.4 to 78 eV, r²SCAN's closest approach is off by a mean 5.4% (the mark was 5%, the signed mean is +3.7% and the worst 13%), CCSD(T)'s by 5.4% and the ZBL formula's by 9.7%. In its changes between pairs, of a mean 0.61 Å, r²SCAN is off by 21% (the mark was a third), with the right sign in 219 of the 222 over 0.1 Å.", "doubts": ["Some of these results are doubtful; see the notes after them."], "free_atoms_in_r²SCAN": {"As": {"spin": 3, "highest_filled_level_eV": -6.31}, "Ba": {"spin": 0, "highest_filled_level_eV": -3.21}}, "energies_eV": [{"distance_Å": 0.3, "r²SCAN": 10709.2, "LDA": 10682.9, "PBE0": 10703.5, "ωB97M-V": 10709.5, "Hartree–Fock": 10724.2, "ZBL": 11194.9, "Kr–C": 10584.8, "Molière": 11264.9}, {"distance_Å": 0.35, "r²SCAN": 7277.6, "LDA": 7255.8, "PBE0": 7274.4, "ωB97M-V": 7279.5, "Hartree–Fock": 7296.4, "ZBL": 7492.5, "Kr–C": 7070.0, "Molière": 7874.9}, {"distance_Å": 0.4, "r²SCAN": 5033.8, "LDA": 5016.6, "PBE0": 5031.3, "ωB97M-V": 5035.6, "Hartree–Fock": 5049.1, "ZBL": 5190.6, "Kr–C": 4876.7, "Molière": 5676.3}, {"distance_Å": 0.45, "r²SCAN": 3544.4, "LDA": 3530.0, "PBE0": 3543.2, "ωB97M-V": 3546.7, "Hartree–Fock": 3560.5, "ZBL": 3696.4, "Kr–C": 3452.2, "Molière": 4181.7}, {"distance_Å": 0.5, "r²SCAN": 2583.9, "LDA": 2572.1, "PBE0": 2583.7, "ωB97M-V": 2586.7, "Hartree–Fock": 2600.5, "ZBL": 2692.1, "Kr–C": 2497.1, "Molière": 3130.3}, {"distance_Å": 0.6, "r²SCAN": 1473.5, "LDA": 1465.0, "PBE0": 1473.7, "ωB97M-V": 1476.8, "Hartree–Fock": 1487.1, "ZBL": 1504.7, "Kr–C": 1375.7, "Molière": 1814.6}, {"distance_Å": 0.7, "r²SCAN": 885.0, "LDA": 877.9, "PBE0": 885.3, "ωB97M-V": 887.7, "Hartree–Fock": 897.3, "MP2": 889.2, "CCSD(T)": 890.5, "ZBL": 886.4, "Kr–C": 799.1, "Molière": 1085.4}, {"distance_Å": 0.8, "r²SCAN": 535.5, "LDA": 529.7, "PBE0": 535.8, "ωB97M-V": 537.6, "Hartree–Fock": 545.8, "MP2": 538.1, "CCSD(T)": 539.4, "ZBL": 542.9, "Kr–C": 482.5, "Molière": 663.4}, {"distance_Å": 0.9, "r²SCAN": 334.2, "LDA": 329.9, "PBE0": 334.7, "ωB97M-V": 336.0, "Hartree–Fock": 342.6, "MP2": 336.3, "CCSD(T)": 337.3, "ZBL": 342.9, "Kr–C": 299.8, "Molière": 412.1}, {"distance_Å": 1.0, "r²SCAN": 217.8, "LDA": 214.4, "PBE0": 218.4, "ωB97M-V": 219.4, "Hartree–Fock": 225.0, "MP2": 219.5, "CCSD(T)": 220.3, "ZBL": 222.2, "Kr–C": 190.2, "Molière": 259.2}, {"distance_Å": 1.1, "r²SCAN": 146.4, "LDA": 143.6, "PBE0": 147.0, "ωB97M-V": 147.9, "Hartree–Fock": 152.8, "MP2": 147.8, "CCSD(T)": 148.6, "ZBL": 147.1, "Kr–C": 122.7, "Molière": 164.7}, {"distance_Å": 1.2, "r²SCAN": 99.77, "LDA": 97.29, "PBE0": 100.2, "ωB97M-V": 101.0, "Hartree–Fock": 105.6, "MP2": 101.0, "CCSD(T)": 101.7, "ZBL": 99.38, "Kr–C": 80.08, "Molière": 105.5}, {"distance_Å": 1.3, "r²SCAN": 68.08, "LDA": 65.81, "PBE0": 68.49, "ωB97M-V": 69.17, "Hartree–Fock": 73.13, "MP2": 68.92, "CCSD(T)": 69.66, "ZBL": 68.34, "Kr–C": 52.78, "Molière": 68.09}, {"distance_Å": 1.4, "r²SCAN": 46.01, "LDA": 44.0, "PBE0": 46.34, "ωB97M-V": 46.96, "Hartree–Fock": 50.58, "MP2": 46.84, "CCSD(T)": 47.47, "ZBL": 47.76, "Kr–C": 35.05, "Molière": 44.2}, {"distance_Å": 1.5, "r²SCAN": 30.76, "LDA": 29.03, "PBE0": 31.08, "ωB97M-V": 31.64, "Hartree–Fock": 34.97, "MP2": 31.65, "CCSD(T)": 32.18, "ZBL": 33.88, "Kr–C": 23.42, "Molière": 28.83}, {"distance_Å": 1.6, "r²SCAN": 20.32, "LDA": 18.82, "PBE0": 20.62, "ωB97M-V": 21.13, "Hartree–Fock": 24.24, "MP2": 21.28, "CCSD(T)": 21.71, "ZBL": 24.37, "Kr–C": 15.74, "Molière": 18.89}, {"distance_Å": 1.8, "r²SCAN": 8.135, "LDA": 7.133, "PBE0": 8.489, "ωB97M-V": 8.9, "Hartree–Fock": 11.77, "MP2": 9.238, "CCSD(T)": 9.54, "ZBL": 13.06, "Kr–C": 7.191, "Molière": 8.205}, {"distance_Å": 2.0, "r²SCAN": 2.17, "LDA": 1.451, "PBE0": 2.558, "ωB97M-V": 3.002, "Hartree–Fock": 5.534, "MP2": 3.339, "CCSD(T)": 3.541, "ZBL": 7.276, "Kr–C": 3.33, "Molière": 3.608}, {"distance_Å": 2.2, "r²SCAN": -0.65, "LDA": -1.211, "PBE0": -0.265, "ωB97M-V": 0.172, "Hartree–Fock": 2.4, "MP2": 0.501, "CCSD(T)": 0.611, "ZBL": 4.181, "Kr–C": 1.559, "Molière": 1.602}, {"distance_Å": 2.4, "r²SCAN": -1.848, "LDA": -2.297, "PBE0": -1.469, "ωB97M-V": -1.066, "Hartree–Fock": 0.898, "MP2": -0.707, "CCSD(T)": -0.692, "ZBL": 2.459, "Kr–C": 0.736, "Molière": 0.718}], "closest_approach": {"about": "The turning point of a head-on collision with that energy in the centre-of-mass frame, by interpolating each method's energies.", "values": [{"energy_eV": 1, "distance_Å": {"r²SCAN": 2.065, "LDA": 2.025, "PBE0": 2.09, "ωB97M-V": 2.123, "Hartree–Fock": 2.379, "MP2": 2.151, "CCSD(T)": 2.163, "ZBL": 2.755, "Kr–C": 2.318, "Molière": 2.317}, "formulas'_errors_in_%_of_r²SCAN's_distance": {"ZBL": 33.4, "Kr–C": 12.3, "Molière": 12.2}, "of_the_methods_but_Hartree–Fock": {"spread_in_%_of_r²SCAN's_distance": 6.7, "against_ZBL": "all stop the atoms closer together"}}, {"energy_eV": 3, "distance_Å": {"r²SCAN": 1.961, "LDA": 1.929, "PBE0": 1.979, "ωB97M-V": 2.0, "Hartree–Fock": 2.149, "MP2": 2.017, "CCSD(T)": 2.027, "ZBL": 2.324, "Kr–C": 2.027, "Molière": 2.045}, "formulas'_errors_in_%_of_r²SCAN's_distance": {"ZBL": 18.5, "Kr–C": 3.4, "Molière": 4.3}, "of_the_methods_but_Hartree–Fock": {"spread_in_%_of_r²SCAN's_distance": 5.0, "against_ZBL": "all stop the atoms closer together"}}, {"energy_eV": 10, "distance_Å": {"r²SCAN": 1.758, "LDA": 1.736, "PBE0": 1.766, "ωB97M-V": 1.775, "Hartree–Fock": 1.844, "MP2": 1.782, "CCSD(T)": 1.789, "ZBL": 1.89, "Kr–C": 1.715, "Molière": 1.752}, "formulas'_errors_in_%_of_r²SCAN's_distance": {"ZBL": 7.5, "Kr–C": -2.4, "Molière": -0.3}, "of_the_methods_but_Hartree–Fock": {"spread_in_%_of_r²SCAN's_distance": 3.1, "against_ZBL": "all stop the atoms closer together"}}, {"energy_eV": 30, "distance_Å": {"r²SCAN": 1.506, "LDA": 1.492, "PBE0": 1.509, "ωB97M-V": 1.513, "Hartree–Fock": 1.542, "MP2": 1.514, "CCSD(T)": 1.518, "ZBL": 1.536, "Kr–C": 1.438, "Molière": 1.491}, "formulas'_errors_in_%_of_r²SCAN's_distance": {"ZBL": 2.0, "Kr–C": -4.5, "Molière": -1.0}, "of_the_methods_but_Hartree–Fock": {"spread_in_%_of_r²SCAN's_distance": 1.7, "against_ZBL": "all stop the atoms closer together"}}, {"energy_eV": 100, "distance_Å": {"r²SCAN": 1.199, "LDA": 1.193, "PBE0": 1.201, "ωB97M-V": 1.203, "Hartree–Fock": 1.215, "MP2": 1.203, "CCSD(T)": 1.205, "ZBL": 1.198, "Kr–C": 1.148, "Molière": 1.212}, "formulas'_errors_in_%_of_r²SCAN's_distance": {"ZBL": -0.1, "Kr–C": -4.3, "Molière": 1.1}, "of_the_methods_but_Hartree–Fock": {"spread_in_%_of_r²SCAN's_distance": 1.0, "against_ZBL": "they disagree on the sign"}}, {"energy_eV": 300, "distance_Å": {"r²SCAN": 0.924, "LDA": 0.921, "PBE0": 0.925, "ωB97M-V": 0.926, "Hartree–Fock": 0.931, "MP2": 0.926, "CCSD(T)": 0.927, "ZBL": 0.93, "Kr–C": 0.9, "Molière": 0.968}, "formulas'_errors_in_%_of_r²SCAN's_distance": {"ZBL": 0.6, "Kr–C": -2.7, "Molière": 4.7}, "of_the_methods_but_Hartree–Fock": {"spread_in_%_of_r²SCAN's_distance": 0.6, "against_ZBL": "all stop the atoms closer together"}}, {"energy_eV": 1000, "distance_Å": {"r²SCAN": 0.676, "LDA": 0.674, "PBE0": 0.676, "ωB97M-V": 0.676, "Hartree–Fock": 0.678, "ZBL": 0.676, "Kr–C": 0.658, "Molière": 0.716}, "formulas'_errors_in_%_of_r²SCAN's_distance": {"ZBL": 0.1, "Kr–C": -2.7, "Molière": 6.0}, "of_the_methods_but_Hartree–Fock": {"spread_in_%_of_r²SCAN's_distance": 0.3, "against_ZBL": "all stop the atoms closer together"}}, {"energy_eV": 3000, "distance_Å": {"r²SCAN": 0.4758, "LDA": 0.4751, "PBE0": 0.4758, "ωB97M-V": 0.476, "Hartree–Fock": 0.4767, "ZBL": 0.4826, "Kr–C": 0.4713, "Molière": 0.508}, "formulas'_errors_in_%_of_r²SCAN's_distance": {"ZBL": 1.4, "Kr–C": -1.0, "Molière": 6.7}, "of_the_methods_but_Hartree–Fock": {"spread_in_%_of_r²SCAN's_distance": 0.2, "against_ZBL": "all stop the atoms closer together"}}]}, "momentum_transfer_cross_section": {"about": "The classical scattering integral of 1 − cos θ over the impact area, at that energy in the centre-of-mass frame, by our own quadrature. A calculated curve counts only where it's positive, so the pair's attraction is left out. The nuclear stopping is the energy that the moving atom loses to one at rest, integrated over the impact area, and so is that area times half its loss in a head-on collision. It's for the elements' mean masses, and leaves out electronic stopping.", "values": [{"energy_eV": 100, "area_Å²": {"r²SCAN": 5.28, "LDA": 5.21, "PBE0": 5.29, "ωB97M-V": 5.31, "MP2": 5.3, "CCSD(T)": 5.32, "ZBL": 5.23, "Kr–C": 4.75, "Molière": 5.23}, "formulas'_errors_in_%_of_r²SCAN's_area": {"ZBL": -0.9, "Kr–C": -10.1, "Molière": -1.0}, "nuclear_stopping": {"As on Ba": {"energy_in_the_laboratory_eV": 155, "eV_Å²": {"r²SCAN": 373.0, "ZBL": 369.0}}, "Ba on As": {"energy_in_the_laboratory_eV": 283, "eV_Å²": {"r²SCAN": 683.0, "ZBL": 677.0}}}}, {"energy_eV": 300, "area_Å²": {"r²SCAN": 3.23, "LDA": 3.21, "PBE0": 3.24, "ωB97M-V": 3.24, "MP2": 3.24, "CCSD(T)": 3.25, "ZBL": 3.22, "Kr–C": 3.01, "Molière": 3.43}, "formulas'_errors_in_%_of_r²SCAN's_area": {"ZBL": -0.3, "Kr–C": -7.0, "Molière": 6.2}, "nuclear_stopping": {"As on Ba": {"energy_in_the_laboratory_eV": 464, "eV_Å²": {"r²SCAN": 685.0, "ZBL": 683.0}}, "Ba on As": {"energy_in_the_laboratory_eV": 850, "eV_Å²": {"r²SCAN": 1260.0, "ZBL": 1250.0}}}}, {"energy_eV": 1000, "area_Å²": {"r²SCAN": 1.76, "LDA": 1.75, "PBE0": 1.76, "ωB97M-V": 1.76, "ZBL": 1.77, "Kr–C": 1.67, "Molière": 1.97}, "formulas'_errors_in_%_of_r²SCAN's_area": {"ZBL": 0.3, "Kr–C": -5.3, "Molière": 11.8}, "nuclear_stopping": {"As on Ba": {"energy_in_the_laboratory_eV": 1546, "eV_Å²": {"r²SCAN": 1240.0, "ZBL": 1250.0}}, "Ba on As": {"energy_in_the_laboratory_eV": 2833, "eV_Å²": {"r²SCAN": 2280.0, "ZBL": 2280.0}}}}, {"energy_eV": 3000, "area_Å²": {"r²SCAN": 0.921, "LDA": 0.918, "PBE0": 0.921, "ωB97M-V": 0.922, "ZBL": 0.936, "Kr–C": 0.89, "Molière": 1.05}, "formulas'_errors_in_%_of_r²SCAN's_area": {"ZBL": 1.7, "Kr–C": -3.3, "Molière": 14.1}, "nuclear_stopping": {"As on Ba": {"energy_in_the_laboratory_eV": 4637, "eV_Å²": {"r²SCAN": 1950.0, "ZBL": 1980.0}}, "Ba on As": {"energy_in_the_laboratory_eV": 8499, "eV_Å²": {"r²SCAN": 3570.0, "ZBL": 3630.0}}}}]}, "electronic_states": {"about": "In r²SCAN. The screening is the energy as a share of the bare nuclei's repulsion. The spin is the excess of electrons with one spin over those with the other, or 2S. Where S² is well over S(S + 1), the determinant mixes several spin states, and its spin needn't be the true ground state's. Other methods' spins are given where their lowest configuration's differs. A dipole is positive if the second atom's end is. The next configuration's energy is over the lowest's, and is given only where one that was run lies within 1 eV. It has to differ in its numbers of σ, π, δ or φ electrons, or of doubly filled orbitals.", "values": [{"distance_Å": 0.3, "screening": 0.121, "electrons": "32 σ, 37 π, 16 δ, 4 φ", "spin": 1, "S²": 0.76, "highest_filled_level_eV": -3.21, "dipole_D": -0.27, "next_configuration_eV": 0.82, "starts_tried": 14}, {"distance_Å": 0.35, "screening": 0.0957, "electrons": "32 σ, 37 π, 16 δ, 4 φ", "spin": 1, "S²": 0.75, "highest_filled_level_eV": -2.16, "dipole_D": -1.02, "starts_tried": 15}, {"distance_Å": 0.4, "screening": 0.0757, "electrons": "34 σ, 36 π, 15 δ, 4 φ", "spin": 1, "S²": 0.75, "highest_filled_level_eV": -3.93, "dipole_D": -0.48, "next_configuration_eV": 0.45, "starts_tried": 17}, {"distance_Å": 0.45, "screening": 0.0599, "electrons": "34 σ, 36 π, 15 δ, 4 φ", "spin": 1, "S²": 0.75, "highest_filled_level_eV": -3.36, "dipole_D": -1.57, "starts_tried": 19}, {"distance_Å": 0.5, "screening": 0.0485, "electrons": "35 σ, 36 π, 15 δ, 3 φ", "spin": 3, "S²": 3.75, "highest_filled_level_eV": -3.25, "dipole_D": 0.68, "starts_tried": 33}, {"distance_Å": 0.6, "screening": 0.0332, "electrons": "36 σ, 38 π, 14 δ, 1 φ", "spin": 5, "S²": 8.76, "highest_filled_level_eV": -4.02, "dipole_D": 1.3, "next_configuration_eV": 0.95, "starts_tried": 22}, {"distance_Å": 0.7, "screening": 0.0233, "electrons": "36 σ, 38 π, 14 δ, 1 φ", "spin": 5, "S²": 8.76, "highest_filled_level_eV": -2.1, "dipole_D": 0.64, "spin_in_other_methods": {"LDA": 1, "PBE0": 3, "ωB97M-V": 1, "Hartree–Fock": 3, "MP2": 1, "CCSD(T)": 1}, "next_configuration_eV": 0.05, "starts_tried": 23}, {"distance_Å": 0.8, "screening": 0.0161, "electrons": "36 σ, 40 π, 13 δ", "spin": 1, "S²": 0.75, "highest_filled_level_eV": -3.0, "dipole_D": 1.24, "starts_tried": 16}, {"distance_Å": 0.9, "screening": 0.0113, "electrons": "36 σ, 40 π, 13 δ", "spin": 1, "S²": 0.75, "highest_filled_level_eV": -2.86, "dipole_D": 2.21, "starts_tried": 14}, {"distance_Å": 1.0, "screening": 0.00819, "electrons": "36 σ, 40 π, 13 δ", "spin": 1, "S²": 0.75, "highest_filled_level_eV": -2.7, "dipole_D": 3.04, "starts_tried": 16}, {"distance_Å": 1.1, "screening": 0.00605, "electrons": "36 σ, 40 π, 13 δ", "spin": 1, "S²": 0.75, "highest_filled_level_eV": -2.38, "dipole_D": 3.42, "next_configuration_eV": 0.86, "starts_tried": 16}, {"distance_Å": 1.2, "screening": 0.0045, "electrons": "36 σ, 40 π, 13 δ", "spin": 1, "S²": 0.75, "highest_filled_level_eV": -2.07, "dipole_D": 3.47, "next_configuration_eV": 0.45, "starts_tried": 10}, {"distance_Å": 1.3, "screening": 0.00333, "electrons": "36 σ, 40 π, 13 δ", "spin": 1, "S²": 0.75, "highest_filled_level_eV": -1.81, "dipole_D": 3.51, "next_configuration_eV": 0.06, "starts_tried": 9}, {"distance_Å": 1.4, "screening": 0.00242, "electrons": "37 σ, 40 π, 12 δ", "spin": 1, "S²": 0.75, "highest_filled_level_eV": -2.65, "dipole_D": 1.74, "next_configuration_eV": 0.28, "starts_tried": 9}, {"distance_Å": 1.5, "screening": 0.00173, "electrons": "37 σ, 40 π, 12 δ", "spin": 1, "S²": 0.75, "highest_filled_level_eV": -2.63, "dipole_D": 2.42, "next_configuration_eV": 0.58, "starts_tried": 8}, {"distance_Å": 1.6, "screening": 0.00122, "electrons": "37 σ, 40 π, 12 δ", "spin": 1, "S²": 0.75, "highest_filled_level_eV": -2.6, "dipole_D": 3.2, "next_configuration_eV": 0.82, "starts_tried": 8}, {"distance_Å": 1.8, "screening": 0.00055, "electrons": "37 σ, 40 π, 12 δ", "spin": 1, "S²": 0.75, "highest_filled_level_eV": -2.49, "dipole_D": 2.94, "starts_tried": 10}, {"distance_Å": 2.0, "screening": 0.000163, "electrons": "37 σ, 40 π, 12 δ", "spin": 1, "S²": 0.76, "highest_filled_level_eV": -3.08, "dipole_D": 4.83, "starts_tried": 11}, {"distance_Å": 2.2, "screening": -5.38e-05, "electrons": "37 σ, 40 π, 12 δ", "spin": 1, "S²": 0.76, "highest_filled_level_eV": -3.59, "dipole_D": 6.8, "starts_tried": 14}, {"distance_Å": 2.4, "screening": -0.000167, "electrons": "37 σ, 40 π, 12 δ", "spin": 1, "S²": 0.76, "highest_filled_level_eV": -3.54, "dipole_D": 8.5, "next_configuration_eV": 0.67, "starts_tried": 14}]}, "convergence_with_the_basis": [{"distance_Å": 0.5, "r²SCAN_eV": {"double_zeta": 2620.2, "triple_zeta": 2583.9, "quadruple_zeta": 2571.2}, "triple_over_quadruple_in_%": 0.5}, {"distance_Å": 0.9, "r²SCAN_eV": {"double_zeta": 338.2, "triple_zeta": 334.2, "quadruple_zeta": 333.0}, "triple_over_quadruple_in_%": 0.4}, {"distance_Å": 1.5, "r²SCAN_eV": {"double_zeta": 30.98, "triple_zeta": 30.76, "quadruple_zeta": 30.62}, "triple_over_quadruple_in_%": 0.5}, {"distance_Å": 2.0, "r²SCAN_eV": {"double_zeta": 2.244, "triple_zeta": 2.17, "quadruple_zeta": 2.139}, "triple_over_quadruple_in_%": 1.4}], "against_VASP": {"about": "How close VASP's PAW files can come. These are other runs than those above: r²SCAN without spin and with Fermi smearing of 0.3 eV, for the pair and its atoms, so that both codes treat spin and occupations alike. The values are free energies. VASP had its PBE-made files, a cubic box of 11 Å and the stated cutoff. Its error is against PySCF with all electrons, and includes those of its frozen cores, its overlapping spheres, its cutoff and its box, and that of PySCF's basis. The box's reached 3.5% in tests with Cs, at 3 eV. VASP's error is given as a percentage only where the all-electron repulsion is over 3 eV. A null is a run that didn't converge or finish, as VASP's may not where its spheres overlap far.", "values": [{"distance_Å": 1.0, "all_electrons_eV": 216.8, "VASP_eV": {"As and Ba_sv at 400 eV": 183.6, "As_d and Ba_sv at 400 eV": 326.2, "As_sv_GW and Ba_sv_GW at 900 eV": 256.6}, "error_in_%": {"As and Ba_sv at 400 eV": -15.3, "As_d and Ba_sv at 400 eV": 50.5, "As_sv_GW and Ba_sv_GW at 900 eV": 18.4}}, {"distance_Å": 1.1, "all_electrons_eV": 145.4, "VASP_eV": {"As and Ba_sv at 400 eV": 134.8, "As_d and Ba_sv at 400 eV": 221.1, "As_sv_GW and Ba_sv_GW at 900 eV": 164.0}, "error_in_%": {"As and Ba_sv at 400 eV": -7.3, "As_d and Ba_sv at 400 eV": 52.1, "As_sv_GW and Ba_sv_GW at 900 eV": 12.9}}, {"distance_Å": 1.2, "all_electrons_eV": 98.63, "VASP_eV": {"As and Ba_sv at 400 eV": 97.83, "As_d and Ba_sv at 400 eV": 147.8, "As_sv_GW and Ba_sv_GW at 900 eV": 105.9}, "error_in_%": {"As and Ba_sv at 400 eV": -0.8, "As_d and Ba_sv at 400 eV": 49.9, "As_sv_GW and Ba_sv_GW at 900 eV": 7.3}}, {"distance_Å": 1.3, "all_electrons_eV": 66.83, "VASP_eV": {"As and Ba_sv at 400 eV": 69.82, "As_d and Ba_sv at 400 eV": 97.16, "As_sv_GW and Ba_sv_GW at 900 eV": 69.12}, "error_in_%": {"As and Ba_sv at 400 eV": 4.5, "As_d and Ba_sv at 400 eV": 45.4, "As_sv_GW and Ba_sv_GW at 900 eV": 3.4}}, {"distance_Å": 1.4, "all_electrons_eV": 44.88, "VASP_eV": {"As and Ba_sv at 400 eV": 48.78, "As_d and Ba_sv at 400 eV": 62.63, "As_sv_GW and Ba_sv_GW at 900 eV": 45.53}, "error_in_%": {"As and Ba_sv at 400 eV": 8.7, "As_d and Ba_sv at 400 eV": 39.6, "As_sv_GW and Ba_sv_GW at 900 eV": 1.4}}, {"distance_Å": 1.5, "all_electrons_eV": 29.71, "VASP_eV": {"As and Ba_sv at 400 eV": 33.29, "As_d and Ba_sv at 400 eV": 39.61, "As_sv_GW and Ba_sv_GW at 900 eV": 29.93}, "error_in_%": {"As and Ba_sv at 400 eV": 12.0, "As_d and Ba_sv at 400 eV": 33.3, "As_sv_GW and Ba_sv_GW at 900 eV": 0.7}}, {"distance_Å": 1.6, "all_electrons_eV": 19.28, "VASP_eV": {"As and Ba_sv at 400 eV": 22.14, "As_d and Ba_sv at 400 eV": 24.62, "As_sv_GW and Ba_sv_GW at 900 eV": 19.4}, "error_in_%": {"As and Ba_sv at 400 eV": 14.8, "As_d and Ba_sv at 400 eV": 27.8, "As_sv_GW and Ba_sv_GW at 900 eV": 0.6}}, {"distance_Å": 1.8, "all_electrons_eV": 7.131, "VASP_eV": {"As and Ba_sv at 400 eV": 8.736, "As_d and Ba_sv at 400 eV": 8.849, "As_sv_GW and Ba_sv_GW at 900 eV": 7.225}, "error_in_%": {"As and Ba_sv at 400 eV": 22.5, "As_d and Ba_sv at 400 eV": 24.1, "As_sv_GW and Ba_sv_GW at 900 eV": 1.3}}, {"distance_Å": 2.0, "all_electrons_eV": 1.271, "VASP_eV": {"As and Ba_sv at 400 eV": 2.14, "As_d and Ba_sv at 400 eV": 2.092, "As_sv_GW and Ba_sv_GW at 900 eV": 1.376}}, {"distance_Å": 2.2, "all_electrons_eV": -1.526, "VASP_eV": {"As and Ba_sv at 400 eV": -1.028, "As_d and Ba_sv at 400 eV": -1.037, "As_sv_GW and Ba_sv_GW at 900 eV": -1.42}}]}, "notes_on_the_results": {"doubts": ["At 1.6 Å a coupled-cluster amplitude is over 0.25, so one determinant describes the pair poorly, and MP2 and CCSD(T) are less sure there."]}, "run_times": ["a free atom's levels in PySCF, in r²SCAN and then Hartree–Fock, to choose its frozen core, 2 runs (1 atoms): 3 to 6 s each on 16 vCPUs (AMD EPYC, Intel Xeon).", "all-electron runs of a free atom in PySCF: a search of its configurations in r²SCAN, and then LDA, PBE0, ωB97M-V, Hartree–Fock, MP2 and CCSD(T), 2 runs (1 atoms): 27 to 74 s each on 16 vCPUs (Intel Xeon).", "all-electron runs of the pair at each distance in PySCF: a search of its configurations in r²SCAN, and then LDA, PBE0, ωB97M-V, Hartree–Fock, MP2 and CCSD(T) (2 atoms): 7,340 s on 32 vCPUs (Intel Xeon).", "a search of the pair's configurations, in all-electron Hartree–Fock in PySCF (2 atoms): 1,601 s on 16 vCPUs (AMD EPYC).", "all-electron r²SCAN single points without spin in PySCF, of the pair and its atoms (2 atoms): 157 s on 16 vCPUs (AMD EPYC)."]}